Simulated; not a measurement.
{"step": "SiI2OC(CH3)(CHC(CH3)(O))* → SiIOC(CH3)(CHC(CH3)(O))* + I*", "face": "CoSi₂(110)", "about": "Part of a network of reactions for the thermal atomic layer deposition of CoSi2 on itself. The slab was cut from the crystal at rev-vdW-DF2's lattice (a = 5.349 Å), and is 7.6 Å thick, with its lowest 60% of atoms held and Co and Si outermost. In rev-vdW-DF2 its surface energy is 16% above that of the lowest face that was tried, (111), at chemical potentials midway between those of the film's equilibria with its two neighbouring solids. In rev-vdW-DF2's tests of this slab with Cl, CO and an adatom, a finer k-mesh than the energies' moved an energy of adsorption by up to 0.03 eV (1.8%), a wider cell (where the site was the same) by 0.02 eV (1.3%), and more held layers by 0.03 eV (1.8%), where the percentages are of those energies' mean size.", "method": "Plane-wave PAW DFT in our DFT code. rev-vdW-DF2 made the structures and vibrations, from starts that learned potentials proposed, and r²SCAN+rVV10, optB88-vdW and RPBE are single points on those structures. optB88-vdW is close kin to rev-vdW-DF2, so their agreement shows little, and RPBE has no dispersion, so it binds large fragments too weakly. A star marks what is adsorbed. Each fragment is alone in its cell on a clean face, where a film that grows is crowded and rough. Energies are electronic, with no zero-point energy unless they say so. The slab is Co40Si80, with its lowest 72 atoms held, in a cell of 1.62 nm² by 25 Å, with a dipole correction. Its k-mesh is 2×2 shifted for structures and 2×2 shifted for energies, which are extrapolated from a Gaussian smearing of 0.2 eV. Each energy had a search for lower electronic states. rev-vdW-DF2's also tested for a magnet, and the other methods have spin only where it found one. Wavenumbers are with the slab held still, so by the reduced mass the stretch of a bond to one of its atoms is too low, by up to about half where that atom is much the lighter. Reactants and products are each at their lowest found, and apart, from runs that aren't among those timed here. Atoms count as bonded within 1.22 times the sum of their covalent radii plus 0.1 Å, and hollows of different stacking aren't told apart.", "search": "The learned potential PET-MAD began 18 scans and 40 guesses with the bonds half made, and refined the lowest, which it also tried at 24 other places. Another learned potential climbed from 32 copies of the lowest tops. DFT tried 2 of the lowest paths, and a lower one may exist. Moves between sites and conformers are taken to be faster than the step. One calculator jumped between all these structures, which is the likely cause of any warning on its trajectory's energy.", "known_errors": ["Against 15 barriers of small molecules on Ru, Rh, Ir and NiAl, derived from measurements (three are those of functionals that match molecular beams, one of them RPBE), the mean absolute error was 0.41 eV (46% of the mean size) in rev-vdW-DF2, 0.50 (55%) in r²SCAN+rVV10, 0.35 (39%) in optB88-vdW and 0.16 (18%) in RPBE. On average rev-vdW-DF2 put the 7 from the gas 0.56 eV (77%) too low, the 5 splittings on the surface 0.29 eV (31%) too low and the 3 recombinations 0.28 eV (22%) too high. In rev-vdW-DF2, 29 differences between them of over 0.2 eV (0.87 on average) were 58% off, and 86% had the right sign. So rev-vdW-DF2 missed our pass mark (0.2 eV and 25%, with differences under 50% off and 85% right in sign). RPBE met it. Trends between faces are barely tested. No measured case had a halogen, a precursor or a large ligand, or was on Mo or a silicide.", "A random 162 steps were searched again on PET-MAD alone, about three times as hard and from another seed. In rev-vdW-DF2 its top was over 0.1 eV lower (about 14% of a typical barrier) in 24, and that much higher in 11. Only 10 of the lower ones were converged saddles that lead to the products, and those were at most 0.5 eV lower.", "As a test of the program alone, VASP made r²SCAN+rVV10 single points on the same structures for 1099 steps of smaller fragments without spin. Its barriers differed from our DFT code's by a mean 0.004 eV (0.6% of their mean size), and by at most 0.03."], "outcome": "The top is a saddle that was converged on DFT's forces, with a negative curvature along its mode. DFT relaxations from its two sides gave the structures before and after it. Those could stop at 0.05 eV/Å, so either may be a shelf and no true minimum.", "top_above_the_reactants_eV": {"rev-vdW-DF2": 0.08, "r²SCAN+rVV10": 0.09, "optB88-vdW": 0.09, "RPBE": 0.24, "range": "0.16 eV, 128% of their mean size (0.01 eV without RPBE)"}, "reaction_energy_eV": {"rev-vdW-DF2": -0.29, "r²SCAN+rVV10": -0.48, "optB88-vdW": -0.21, "RPBE": -0.22, "range": "0.27 eV, 90% of their mean size (0.27 eV without RPBE)", "signs": "agree"}, "rates": {"about": "By transition-state theory, at kT/h over the highest in free energy of the top and the two sides, with no tunnelling, diffusion or count of equivalent paths. Where two fragments meet, a constant is per site, and is to be multiplied by both coverages. The adsorbate's atoms vibrate harmonically on a rigid slab, with imaginary modes and those under 50 cm⁻¹ raised to that, which understates the entropy of what is loosely bound.", "°C": [200, 300, 400], "forward": {"rev-vdW-DF2_zero_point_change_to_the_top_eV": -0.02, "rev-vdW-DF2_prefactor_over_the_top_at_300_°C_per_s": "2.5e+12", "log10_rate_constant_per_s": {"rev-vdW-DF2": [11.8, 11.9, 12.0], "r²SCAN+rVV10": [11.6, 11.8, 11.9], "optB88-vdW": [11.7, 11.8, 11.9], "RPBE": [10.1, 10.5, 10.8], "range": [1.7, 1.4, 1.2], "range_without_RPBE": [0.2, 0.1, 0.1]}}, "backward": {"rev-vdW-DF2_zero_point_change_to_the_top_eV": -0.01, "rev-vdW-DF2_prefactor_over_the_top_at_300_°C_per_s": "3.7e+12", "log10_rate_constant_per_s": {"rev-vdW-DF2": [8.8, 9.5, 10.0], "r²SCAN+rVV10": [6.7, 7.7, 8.4], "optB88-vdW": [9.5, 10.1, 10.5], "RPBE": [7.9, 8.7, 9.3], "range": [2.8, 2.4, 2.1], "range_without_RPBE": [2.8, 2.4, 2.1]}}}, "in_rev-vdW-DF2": {"apart": {"SiI2OC(CH3)(CHC(CH3)(O))*": "C to 1 Co (×2); O to 1 Si; C to 1 Si; Si to 1 Co and 1 Si; I to 1 Co", "SiIOC(CH3)(CHC(CH3)(O))*": "C to 1 Co (×2); O to 1 Si (×2); C to 1 Si; Si to 1 Co and 2 Si", "I*": "I to 1 Co and 1 Si"}, "along_the_path": {"before": {"eV_against_the_top_on_the_structures_mesh": -0.06, "parting_Si15–I17_Å": 2.8, "bonded": "C to 1 Co (×2); O to 1 Si (×2); C to 1 Si; Si to 1 Co and 1 Si; I to 1 Co"}, "top": {"eV_against_the_top_on_the_structures_mesh": 0.0, "parting_Si15–I17_Å": 3.31, "bonded": "C to 1 Co (×2); O to 1 Si (×2); C to 1 Si; Si to 1 Co and 2 Si; I to 1 Co"}, "after": {"eV_against_the_top_on_the_structures_mesh": -0.27, "parting_Si15–I17_Å": 4.31, "bonded": "C to 1 Co (×2); O to 1 Si (×2); C to 1 Si; Si to 1 Co and 2 Si; I to 1 Co and 1 Si"}}, "at_the_top": {"bonds_to_the_slab_Å": {"C5–Co(s)": [2.11], "O6–Si(s)": [1.72], "C7–Co(s)": [2.1], "C9–Si(s)": [1.94], "O14–Si(s)": [1.96], "Si15–Co(s)": [2.16], "Si15–Si(s)": [2.67, 2.89], "I17–Co(s)": [2.61]}, "own_bonds_Å": {"C1–C5": 1.5, "C5–O6": 1.41, "C5–C7": 1.43, "C7–C9": 1.51, "C9–C10": 1.51, "C9–O14": 1.49, "O14–Si15": 1.75, "Si15–I16": 2.47}, "bader_charge_e": -1.86, "bader_charges_e": {"C1": 0.04, "C5": 0.39, "O6": -1.29, "C7": -0.13, "C9": -0.17, "C10": 0.02, "O14": -1.41, "Si15": 1.29, "I16": -0.43, "I17": -0.34}, "work_function_eV": {"clean": 5.1, "with_it": 4.78}, "d_band_centre_of_the_bonded_atoms_when_clean_eV": -1.15, "largest_move_of_a_slab_atom_Å": 0.34, "wavenumbers_cm-1": "74i 27 35 36 66 104 109 127 136 150 177 188 228 253 257 289 303 326 377 404 449 466 500 575 618 633 772 793 848 893 986 1007 1013 1073 1112 1149 1225 1350 1354 1377 1413 1418 1427 1436 2921 2926 2994 2997 3014 3028 3034", "structure_Å": "C1 0.00 0.00 2.99; H2 -0.71 0.77 2.66; H3 0.98 0.46 3.15; H4 -0.36 -0.40 3.96; C5 0.08 -1.14 2.01; O6 -1.21 -1.64 1.72; C7 1.25 -1.95 1.95; H8 2.09 -1.57 2.54; C9 1.25 -3.44 1.69; C10 0.57 -4.28 2.74; H11 0.59 -5.35 2.46; H12 -0.48 -3.96 2.84; H13 1.07 -4.16 3.71; O14 2.64 -3.95 1.47; Si15 4.32 -3.94 1.94; I16 4.49 -2.86 4.15; I17 3.51 -7.07 2.63; Co(s) 0.98 -0.95 0.12; Si(s) -1.28 -1.95 0.03; Si(s) 0.63 -3.43 -0.15; Si(s) 3.03 -5.05 -0.11; Co(s) 5.24 -4.34 0.03; Si(s) 5.18 -1.96 0.01; Co(s) 2.99 -7.32 0.08"}}, "notes": ["Whatever has over nine atoms other than H is in a wider cell than the rest. Each energy is taken against its own cell's clean slab."], "run_times": ["a search for a fragment's poses with the learned potential PET-MAD (137 atoms): 2,239 s on 16 vCPUs (AMD EPYC).", "a search for a step's saddles with the learned potential PET-MAD (137 atoms): 2,524 s on 16 vCPUs (AMD EPYC).", "rev-vdW-DF2 search for a saddle and its ends in our DFT code, with the learned potential PET-MAD choosing the steps, 2 runs (137 atoms): 488 to 1,618 s each on 16 vCPUs (AMD EPYC, Intel Xeon).", "rev-vdW-DF2 relaxation of a slab in our DFT code (120 atoms): 55 s on 16 vCPUs (AMD EPYC).", "rev-vdW-DF2 single point on a slab in our DFT code, with a search for lower electronic states, 3 runs (120 to 137 atoms): 35 to 497 s each on 16 vCPUs (AMD EPYC).", "r²SCAN+rVV10 single point on a slab in our DFT code, with a search for lower electronic states, 2 runs (120 to 137 atoms): 242 to 339 s each on 16 vCPUs (AMD EPYC, Intel Xeon).", "optB88-vdW single point on a slab in our DFT code, with a search for lower electronic states, 2 runs (120 to 137 atoms): 44 to 146 s each on 16 vCPUs (AMD EPYC, Intel Xeon).", "RPBE single point on a slab in our DFT code, with a search for lower electronic states, 2 runs (120 to 137 atoms): 92 to 105 s each on 16 vCPUs (Intel Xeon).", "searches for saddles and their ends with a learned potential, and not DFT (137 atoms): 28 s on one shared H100.", "rev-vdW-DF2 force constants of an adsorbate by finite differences in our DFT code, 3 runs (137 atoms): 757 to 3,927 s each on 16 vCPUs (AMD EPYC, Intel Xeon)."]}